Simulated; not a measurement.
{"formula": "V3Co2Pt3", "space_group": "Pmmm", "property": "electric field gradients and quadrupole couplings", "method": {"name": "r²SCAN", "program": "dft", "known_error": "These runs use the DFT code's usual PAW data, as the ground state did."}, "notes": ["The gradients are for atoms at rest. Vzz is the tensor's principal value of largest size. A coupling is the size of eQVzz/h, for the isotope's tabulated quadrupole moment Q (Stone, IAEA, INDC(NDS)-0833, 2021). A site's number counts its element's sites in the structure's order.", "Spin–orbit coupling is left out, which can move the gradients at and beside Pt. In our tests it moved some heavy elements' by next to nothing, and Bi's in Bi₂Se₃ by over half.", "The gradients are those of the magnetic state, whose order, uneven filling of the orbitals or slight distortion can give a site a gradient or an asymmetry that the structure's symmetry forbids. Where it makes a site's atoms differ, the largest is given. An NQR line leaves out the hyperfine field of that order, which would split it.", "The remaining notes are on the crystal's structure and ground state.", "r²SCAN puts the magnetic metals Cr, Fe and Co too low in energy beside many of their compounds, so one that has been made can seem unstable, most of all where that element is among its competing phases.", "r²SCAN can give a metal moments that are too large, or that the real one lacks, and can choose the wrong order."], "caution": "Some of these results are doubtful; see the notes after them.", "values": {"sites": {"V1": {"Vzz_1e21_V_per_m2": 2.7, "asymmetry": 0.22, "isotope": "51V", "quadrupole_coupling_size_MHz": 3.39, "highest_NQR_line_MHz": 0.723}, "V2": {"Vzz_1e21_V_per_m2": -1.39, "asymmetry": 0.82, "isotope": "51V", "quadrupole_coupling_size_MHz": 1.75, "highest_NQR_line_MHz": 0.348}, "Co": {"Vzz_1e21_V_per_m2": 2.54, "asymmetry": 0.08, "isotope": "59Co", "quadrupole_coupling_size_MHz": 25.8, "highest_NQR_line_MHz": 5.52}, "Pt1": {"Vzz_1e21_V_per_m2": 7.05, "asymmetry": 0.16, "Vzz_axis": "along c"}, "Pt2": {"Vzz_1e21_V_per_m2": 4.41, "asymmetry": 0.84, "Vzz_axis": "along a"}, "Pt3": {"Vzz_1e21_V_per_m2": 10.1, "asymmetry": 0.21, "Vzz_axis": "along c"}}}, "structure": {"cell": {"a": 3.764, "b": 3.772, "c": 7.486}, "sites": [["V", "1a", 0, 0, 0], ["V", "2s", 0.5, 0, 0.2438], ["Co", "2r", 0, 0.5, 0.2496], ["Pt", "1c", 0, 0, 0.5], ["Pt", "1f", 0.5, 0.5, 0], ["Pt", "1h", 0.5, 0.5, 0.5]], "relaxed_in": "r²SCAN", "starting_structure": "a calculated one from the Alexandria database"}, "ground_state": {"method": "r²SCAN", "program": "dft", "energy_above_hull_meV_per_atom": 141, "magnetic_order": "antiferromagnetic"}, "notes_on_the_results": {"notes": ["By Löwdin's projections in the DFT code, Pt1's d orbitals hold 8.92 electrons, and dxy + dx²−y² − (dxz + dyz)/2 − dz² is −0.02, with z along the axis of Vzz; Pt2's d orbitals hold 8.85 electrons, and dxy + dx²−y² − (dxz + dyz)/2 − dz² is −0.05, with z along the axis of Vzz; Pt3's d orbitals hold 8.95 electrons, and dxy + dx²−y² − (dxz + dyz)/2 − dz² is −0.04, with z along the axis of Vzz. These counts move charge from anions to cations, so they compare only between sites with like neighbours, and to about 0.03 electron. A positive imbalance makes Vzz more positive, but uneven p orbitals, which aren't counted, often outweigh it.", "The gradient at Pt1, Pt2 and Pt3 is what is left of large parts that cancel.", "At V1, V2 and Co, a coarser mesh of k-points may change the gradient by up to a quarter, or by 0.04 × 10²¹ V/m² where it is small.", "We haven't compared a gradient at Pt1, Pt2 and Pt3 with measurement, so the known error doesn't cover it.", "Where the asymmetry is near 1, Vzz's sign and axis say little."]}, "run_times": {"this_property": ["r²SCAN single point with electric field gradients (16 atoms, 864 k-points, spin-polarised): 6.6 min on 16 vCPUs (Intel Xeon).", "r²SCAN single point with electric field gradients on a coarser k-mesh as a check (16 atoms, 420 k-points, spin-polarised): 80 s on 16 vCPUs (Intel Xeon).", "r²SCAN single point (16 atoms, 400 k-points, spin-polarised): 65 s on 16 vCPUs (AMD EPYC).", "Together these used 2.4 vCPU-hours."]}}